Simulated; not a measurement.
{"formula": "CsNpBr6", "space_group": "R-3m", "property": "altermagnetism and spin splitting", "method": {"name": "r²SCAN+U (U = 1 eV on Np)", "program": "dft", "known_error": "Its classing of a given order agreed with a second analysis for all 137 antiferromagnets in our tests, so it is as sure as the calculated order and structure."}, "notes": ["These values belong to the calculated collinear order, which may well not be the real one, and another order would have others.", "The values leave out spin–orbit coupling.", "The remaining notes are on the crystal's structure and ground state.", "The moments on neptunium are the spins alone, without the orbital moment, which opposes the spin and is usually as large or larger. The real moments on neptunium, and their order, may be quite different, or they may vanish.", "r²SCAN+U can choose the wrong magnetic order, or give one to a crystal that really has none."], "caution": "The crystal's structure or ground state is in some doubt; see the notes after the results.", "structure": {"cell": {"a": 10.635, "c": 9.604}, "sites": [["Cs", "3a", 0, 0, 0], ["Np", "3b", 0, 0, 0.5], ["Br", "18h", 0.1189, 0.8811, 0.6628]], "relaxed_in": "r²SCAN+U (U = 1 eV on Np)", "starting_structure": "a calculated one from the Open Quantum Materials Database"}, "values": {"is_altermagnet": false, "largest_spin_moment_within_a_sphere_μB": 2.5}, "ground_state": {"method": "r²SCAN+U", "program": "dft", "energy_above_hull_meV_per_atom": 68, "magnetic_order": "antiferromagnetic"}, "notes_on_the_results": {"notes": ["In the calculated order, spins are opposed in 2/3 of the Np–Np pairs at 6.92 Å and in 2/3 at 8.87 Å. The real crystal's pattern can be another.", "It isn't an altermagnet, since a translation takes one spin's atoms to the other's, which makes the two spins' bands the same at every k-point. None of the orders that were searched is one.", "The remaining notes are on the crystal's structure and ground state.", "An order of the f orbitals strains the crystal by up to 0.8% and shifts atoms by up to 0.02 Å, which is averaged out in the structure that is given."]}}